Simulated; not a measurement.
{"formula": "AuIn2", "space_group": "Fm-3m", "property": "relaxed structure and ground state", "method": {"name": "r²SCAN+D3", "program": "dft", "in_general": "The crystal is relaxed with density functional theory in a plane-wave PAW code, using r²SCAN+D3, with spin. That is r²SCAN, a meta-GGA functional, with the D3(BJ) correction for dispersion forces. DFT starts from a learned potential's guess (PET-MAD or PET-OMat) where that lies near the starting structure, and from the starting structure too where the guess goes far. A few collinear magnetic orders are tried wherever a moment survives, and the relaxation keeps the starting symmetry unless such an order lowers it. All this is at 0 K, for perfectly ordered crystals, without zero-point energy, spin–orbit coupling or a Hubbard U. D3 adds an attraction between pairs of atoms, whose strength goes by their elements and their numbers of neighbours. It is used with Becke–Johnson damping and without its three-body term. D4 has one, but its pair terms differ too, since they depend on charges and have other fitted numbers. In the binding between layers, chains or molecules, that difference outweighed the triples in about half of 38 crystals that we compared. For some elements the pairs' strength can change abruptly with the number of neighbours, which put steps of up to 75 meV per atom in the energies of their measured crystals as we scaled the cells. Such steps turned up with Cr, Mn, Fe, Co, Ni, Ge, Mo, Tc, Ru, Pd, In, Sn, W, Re, Tl and Pb, though seldom with some of them."}, "notes": ["The dispersion term of r²SCAN+D3 can change abruptly with an atom's number of neighbours. As we scaled measured crystals' cells, this put steps of up to 5 meV per atom in the energies of some with In. We didn't check this crystal or its elements' references for such a step. One could make its cell and energy wrong."], "values": {"volume_Å3_per_atom": 23.17, "density_g_per_cm3": 10.19, "formation_energy_eV_per_atom": -0.298, "band_gap_eV": 0.0, "magnetic_order": "none"}, "structure": {"cell": {"a": 6.527}, "sites": [["Au", "4a", 0, 0, 0], ["In", "8c", 0.25, 0.25, 0.25]], "relaxed_in": "r²SCAN+D3", "starting_structure": "a measured one from the Crystallography Open Database", "before_relaxation": {"space_group": "Fm-3m", "cell": {"a": 6.502}, "sites": [["Au", "4a", 0, 0, 0], ["In", "8c", 0.25, 0.25, 0.25]]}}, "measured": ["Measured at an unlisted temperature: a = 6.502 Å (Wyckoff, Crystal Structures, volume 1, 1963; COD 9009001). The relaxed volume is 1.2% larger."], "notes_on_the_results": {"notes": ["Relaxed AuIn₂: space group Fm-3m, 3 atoms in the primitive cell, 23.17 Å³ per atom, 10.19 g/cm³", "Neighbours: Au has 8 In at 2.83 Å [cube]. In has 4 Au at 2.83 Å and 6 In at 3.26 Å.", "Formation energy: −0.298 eV per atom, from fcc Au (space group Fm-3m) and fcc In (space group Fm-3m, not its usual form).", "Magnetism: no moments. No lower state came from starting with parallel spins.", "Band gap (r²SCAN+D3): none, so it is a metal. The density of states at the Fermi level, averaged over about 0.1 eV, is 0.32 per eV per atom."]}, "run_times": {"this_calculation": ["r²SCAN+D3 single point, 4 runs (3 atoms): from 2 s (8×8×8 k-mesh, light settings) to 7 s (8×8×8 k-mesh, spin-polarised, light settings) on 4 vCPUs, summing to 14 s.", "r²SCAN+D3 relaxation, 2 runs (3 atoms): 5 s (8×8×8 k-mesh, 4 steps) and 17 s (15×15×15 k-mesh, 6 steps) on 4 vCPUs (AMD EPYC).", "r²SCAN+D3 single point with band energies (3 atoms, 9×9×9 k-mesh, bands at 108 k-points): 3 s on 4 vCPUs (AMD EPYC).", "s-dftd3, D3 dispersion energies at several volumes (3 atoms): 1 s on 4 vCPUs (Intel Xeon).", "Together these used 2.7 vCPU-minutes."]}}